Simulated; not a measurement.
{"formula": "ZnTe", "space_group": "F-43m", "property": "point defect", "of": {"defect": "Sb on Te's site"}, "method": {"name": "HSE06 supercell at one k-point, with the atoms held where r²SCAN+rVV10 left them after a search in PBEsol, and corrected for its size", "program": "VASP 6.6.1, with our DFT code for the band gap and the permittivities, and pydefect 0.10.1 for the correction", "known_error": "Only two deep acceptors' levels were checked, which were 0.06 and 0.13 eV deeper than measured; it binds localised holes less deeply than our study in r²SCAN, by up to 2 eV in the widest gaps."}, "notes": ["Charges from +1 to −1 were calculated, in a supercell of 54 atoms whose images lie 12.9 Å apart. There, at one mean-value k-point, away from Γ, VASP relaxed seven defect structures with PBEsol, and then, with r²SCAN+rVV10, the best at each charge that the defect held. A relaxation stops, often at its first step in the second functional, once it is predicted to gain under 4 meV more in the first or 8 meV in the second, and that gain is counted. One that runs out of steps may have up to 50 meV left. The size correction (after Kumagai and Oba) uses a static permittivity of 10.3.", "Only the nearest neighbours are listed, so longer bonds may be left out.", "The remaining notes are on the crystal's structure and ground state.", "The gap in r²SCAN+rVV10 is typically 20 to 30% too narrow, by our tests.", "With spin–orbit coupling a gap in r²SCAN+rVV10 is usually too narrow, so it needn't be nearer the real one than the gap without."], "values": {"host_band_gap_eV": 2.32, "stable_charges": [0, -1], "further_charges_may_be_stable": true, "transition_levels": [{"charges": "0/-1", "above_valence_band_eV": 0.46, "below_conduction_band_eV": 1.86}]}, "structure": {"cell": {"a": 6.082}, "sites": [["Zn", "4a", 0, 0, 0], ["Te", "4c", 0.25, 0.25, 0.25]], "relaxed_in": "r²SCAN+rVV10", "starting_structure": "a calculated one from the Materials Project"}, "ground_state": {"method": "r²SCAN+rVV10", "program": "our DFT code", "energy_above_hull_meV_per_atom": 0, "magnetic_order": "none"}, "notes_on_the_results": {"notes": ["VASP then ran HSE06 on three of the defect's structures and on the perfect cell, with the atoms held. Those are the states that were stable in r²SCAN or might become so, and the hybrid hasn't tested any other charge. The valence-band top is the perfect cell's highest level, moved by r²SCAN's step from its k-point to the true top, and the gap of 2.3 eV is HSE06's by our DFT code. These values leave out spin–orbit coupling, which narrows the ground state's gap by 0.28 eV.", "As the Fermi level rises through the gap, the defect's charge goes from 0 to −1. (0/−1) lies 0.46 eV above the valence-band top and 1.86 eV below the conduction-band bottom. No positive state was found to be stable in the gap (but no starting structure put a second hole into the first one's distortion).", "Counting from the valence-band top, the study from r²SCAN+rVV10's energies, in the same gap, has (0/−1) at 0.55 eV. That study's energy at a charge of 0 isn't plain r²SCAN's, whose self-interaction tends to spread a carrier. The trapped hole's energy is taken from its orbital, as calculated in the same structure without that carrier.", "At a charge of −1, it has 4 Zn at 2.54 Å, where Te had 4 Zn at 2.63 Å. At a charge of 0, with one unpaired electron and 48% of the atoms' spin on one Sb and two Te, it has 4 Zn at 2.54 to 2.60 Å, where Te had 4 Zn at 2.63 Å.", "With self-interaction taken out, the study in r²SCAN traps a hole 0.55 eV from the valence-band top, at a charge of 0. Methods can differ by half an eV or more on such a carrier, even on one structure.", "The remaining notes are on the crystal's structure and ground state.", "The crystal's relaxation began in space group P3_1 with 6 atoms in the primitive cell, and ended within 0.03 Å of the higher symmetry of space group F-43m."]}, "run_times": {"this_property": ["Our DFT code, r²SCAN single point, 2 runs (2 atoms): 4 s (6×6×6 k-mesh) and 6 s (9×9×9 k-mesh) on 4 vCPUs.", "Our DFT code, r²SCAN single point with band energies, 3 runs (2 atoms): from 5 s (7×7×7 k-mesh, bands at 4 k-points) to 7 s (6×6×6 k-mesh, bands at 45 k-points) on 4 vCPUs (AMD EPYC), summing to 18 s.", "Our DFT code, HSE06 single point with band energies (2 atoms, 6×6×6 k-mesh, bands at 3 k-points): 13 s on 16 vCPUs (AMD EPYC).", "Our DFT code, r²SCAN DFPT Γ-point phonons, permittivity and Born charges with their ground state (2 atoms, 7×7×7 k-mesh, further k-points of its own for the field's response): 16 s on 4 vCPUs (AMD EPYC).", "pydefect, finite-size charge corrections, 11 runs: 2 to 3 s each on 4 vCPUs, summing to 29 s.", "Its runs, timed or not, include those on the perfect crystal, and the semilocal search for the defect's structures."]}}